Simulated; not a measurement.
{"formula": "Sr12Ca3Mg", "space_group": "P4/mmm", "property": "orbital make-up of the electronic states", "method": {"name": "r²SCAN, with Löwdin's projections of the states", "program": "our DFT code", "known_error": "In our tests on 61 crystals, our DFT code and VASP agreed within 0.05 eV on a centre and 1 point on a share nine times in ten, but another choice of orbitals often changes a share by 10 to 60% of itself, and typically moves a centre by 0.1 eV, or by 0.3 for an early metal's d and 0.7 for a metal's p."}, "notes": ["Our DFT code projects the states on free atoms' orbitals, made orthogonal by Löwdin's method, and our own script averages over energy, so counts and shares are approximate."], "caution": "Some of these results are doubtful; see the notes after them.", "values": {"shares_at_the_fermi_level_percent": null}, "structure": {"cell": {"a": 5.939, "c": 23.291}, "sites": [["Sr", "1a", 0, 0, 0], ["Sr", "1b", 0, 0, 0.5], ["Sr", "2g", 0, 0, 0.26], ["Sr", "4i", 0, 0.5, 0.1296], ["Sr", "4i", 0, 0.5, 0.3875], ["Ca", "1c", 0.5, 0.5, 0], ["Ca", "2h", 0.5, 0.5, 0.2582], ["Mg", "1d", 0.5, 0.5, 0.5]], "relaxed_in": "r²SCAN", "starting_structure": "a calculated one from the Alexandria database"}, "ground_state": {"method": "r²SCAN", "program": "our DFT code", "energy_above_hull_meV_per_atom": 43, "magnetic_order": "ferromagnetic", "kind_of_order_is_decided_in_this_method": false}, "notes_on_the_results": {"notes": ["This analysis names no shell of its elements.", "A run for this analysis departs from the ground state's: a moment differs by 0.18 μB. So one of the two isn't converged, or they are in different states. For that reason its figures, which follow, don't count as the crystal's values. States at the Fermi level, per eV and per atom of each element: Sr 4d 0.848 and Ca 3d 0.492. So the states there are 65% Sr 4d, 9% Ca 3d and 26% in other orbitals. The d shells of Sr and Ca are wide enough to take in part of their neighbours' states, so their shares can be too high. All the states, of both spins, per eV and atom: 0.985 at the Fermi level. Below it they average 0.972 over 0.3 eV and 0.809 over 1.5 eV, and above it 1.277 and 1.673. Within 1.5 eV of the Fermi level, and averaged over about 0.1 eV, that density is highest (2.15) at +1.00 eV. It is lowest (0.59) at the lower end of that range.", "The remaining notes are on the crystal's structure and ground state.", "The magnetic order is undecided, since the lowest states are too close to rank with confidence. DFT often gives a metal weak moments that the real one lacks, so this one's may not be real."]}, "run_times": {"this_property": ["Our DFT code, r²SCAN single point with density of states, 2 runs (16 atoms, 363-point k-mesh for the density of states, spin-polarised): 4.3 min (243 k-points) and 7.6 min (108 k-points) on 16 vCPUs (AMD EPYC)."]}}